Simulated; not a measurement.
{"formula": "UO2", "space_group": "Fm-3m", "property": "the elastic constants, and the bulk, shear and Young's moduli", "method": {"name": "small strains, starting from the crystal as relaxed in RPBE", "program": "our DFT code", "run_in": "RPBE", "as_run": ["Our DFT code strained the relaxed crystal, in RPBE."], "in_general": "The cell is strained slightly along each independent direction, its atoms are relaxed, and the elastic constants are read from the stresses, in the ground state's own method and magnetic order. The moduli are Hill's means for a dense polycrystal at 0 K. They say how a perfect crystal gives at first, and nothing of when it yields or breaks. Our DFT code, VASP or ABINIT gives the forces and stresses, and our own scripts fit the constants to them. Outside our DFT code they also relax the atoms, and they correct VASP's stress for its cutoff.", "caveats": ["The ground state's runs didn't search the filling of the open d or f shell, so a state of lower energy, perhaps with a gap, may have been missed."]}, "notes": ["Our DFT code strained the relaxed crystal, in RPBE."], "structure": {"cell": {"a": 5.461}, "sites": [["U", "4a", 0, 0, 0], ["O", "8c", 0.25, 0.25, 0.25]], "relaxed_in": "RPBE", "starting_structure": "a measured one from the Crystallography Open Database"}, "values": {"bulk_modulus_in_GPa": 186, "shear_modulus_in_GPa": 80, "Young's_modulus_in_GPa": 211}, "notes_on_the_results": {"notes": ["Elastic constants in GPa (atoms relaxed under strains of about 2%): C₁₁ = 355, C₁₂ = 101, C₄₄ = 58.9.", "A polycrystal, by Hill's mean: bulk modulus 186 GPa, shear modulus 80.5 GPa, Young's modulus 211 GPa, Poisson's ratio 0.31."]}, "run_times": {"this_calculation": ["Our DFT code, RPBE relaxation in a fixed cell for the elastic constants, 2 runs (3 atoms, 19×19×19 k-mesh, spin-polarised, 3 steps): 22 to 68 s each on 16 vCPUs.", "Our DFT code, RPBE relaxation in a fixed cell for the elastic constants (3 atoms, 19×19×19 k-mesh, spin-polarised, 1 step): 6 s on 4 vCPUs (AMD EPYC).", "Together these used 24 vCPU-minutes."]}}